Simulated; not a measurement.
{"formula": "Mg2CdZnS4", "space_group": "I-42m", "property": "point defect", "of": {"defect": "N on S's site"}, "method": {"name": "DD-RSH-CAM supercell at one k-point, with the atoms held where r²SCAN left them after a search in PBEsol, and corrected for its size", "program": "VASP 6.6.1, with our DFT code for the band gap and the permittivities, and pydefect 0.10.1 for the correction", "known_error": "Four deep acceptors' levels were 0.4 to 1.2 eV deeper than measured."}, "notes": ["Charges from +3 to −1 were calculated, in a supercell of 48 atoms whose images lie 10.6 Å apart. There, at one mean-value k-point, away from Γ, VASP relaxed 18 defect structures with PBEsol, and then, with r²SCAN, the best at each charge that the defect held. A relaxation stops, often at its first step in the second functional, once it is predicted to gain under 4 meV more in the first or 8 meV in the second, and that gain is counted. One that runs out of steps may have up to 50 meV left. The size correction (after Kumagai and Oba) uses a static permittivity of 7.4 to 7.5 by axis.", "Each charge's spin was chosen at a k-point that splits degenerate levels, and in PBEsol unless another came close there, so a higher one may be the true one. Only the nearest neighbours are listed, so longer bonds may be left out.", "The remaining notes are on the crystal's structure and ground state.", "The gap in r²SCAN is typically 20 to 30% too narrow, by our tests."], "caution": "Some of these results are doubtful; see the notes after them.", "values": {"host_band_gap_eV": 4.31, "stable_charges": [3, 2, 1, -1], "further_charges_may_be_stable": true, "transition_levels": [{"charges": "+3/+2", "above_valence_band_eV": 0.08, "below_conduction_band_eV": 4.23}, {"charges": "+2/+1", "above_valence_band_eV": 0.95, "below_conduction_band_eV": 3.36}, {"charges": "+1/-1", "above_valence_band_eV": 1.57, "below_conduction_band_eV": 2.74}]}, "structure": {"cell": {"a": 5.669, "c": 11.184}, "sites": [["Mg", "4d", 0, 0.5, 0.25], ["Cd", "2a", 0, 0, 0], ["Zn", "2b", 0, 0, 0.5], ["S", "8i", 0.2348, 0.2348, 0.3748]], "relaxed_in": "r²SCAN", "starting_structure": "a calculated one from the Alexandria database"}, "ground_state": {"method": "r²SCAN", "program": "our DFT code", "energy_above_hull_meV_per_atom": 22, "magnetic_order": "none"}, "notes_on_the_results": {"notes": ["VASP then ran DD-RSH-CAM on six of the defect's structures and on the perfect cell, with the atoms held. Those are the states that were stable in r²SCAN or might become so, and the hybrid hasn't tested any other charge. The valence-band top is the perfect cell's highest level, moved by r²SCAN's step from its k-point to the true top, and the gap of 4.3 eV is DD-RSH-CAM's by our DFT code. DD-RSH-CAM's share of exact exchange falls from 100% at short range to 22% at long range, which is the inverse of the crystal's electronic permittivity, and is half way between at 0.4 Å.", "As the Fermi level rises through the gap, the defect's charge goes from +3 to +2, then +1, then −1. (+3/+2) lies 0.08 eV above the valence-band top and 4.23 eV below the conduction-band bottom. (+2/+1) lies 0.95 eV above the valence-band top and 3.36 eV below the conduction-band bottom. (+1/−1) lies 1.57 eV above the valence-band top and 2.74 eV below the conduction-band bottom. It takes more than one electron at once, but there the charge 0 lies 0.07 eV higher, so near that a negative U isn't shown.", "Counting from the valence-band top, the study from r²SCAN's energies, in HSE06's gap of 3.5 eV, has (+2/+1) at 0.34 eV; (+1/0) unsettled at 0.66 eV; (0/−1) at 1.11 eV. That puts (+2/+1) 3.12 eV and (0/−1) 2.35 eV below HSE06's conduction-band bottom. That study's energy at a charge of 0 isn't plain r²SCAN's, whose self-interaction tends to spread a carrier. The trapped hole's energy is taken from its orbital, as calculated in the same structure without that carrier.", "At a charge of −1, it has 1 Zn at 1.95 Å, 2 Mg at 2.02 Å and 1 Cd at 2.20 Å, where S had 1 Zn at 2.35 Å, 2 Mg at 2.45 Å and 1 Cd at 2.55 Å. At a charge of +1, it has 1 S at 1.82 Å, 1 Zn at 2.01 Å and 2 Mg at 2.09 Å, where S had 1 Zn at 2.35 Å, 2 Mg at 2.45 Å and 1 Cd at 2.55 Å (of which 1 Cd is now 4.21 Å away), and lies 1.1 Å off the site, and one S atom has moved 1.1 Å towards the defect's site. At a charge of +2, with one unpaired electron and 92% of the atoms' spin on one N and one S, it has 1 S at 1.68 Å, 1 Zn at 2.10 Å and 2 Mg at 2.17 to 2.21 Å, where S had 1 Zn at 2.35 Å, 2 Mg at 2.45 Å and 1 Cd at 2.55 Å (of which 1 Cd is now 4.33 Å away), and lies 1.1 Å off the site, and one S atom has moved 1.2 Å towards the defect's site. At a charge of +3, with two unpaired electrons and 86% of the atoms' spin on one S and one N, it has 1 S at 1.60 Å, 1 Zn at 2.13 Å and 2 Mg at 2.27 to 2.32 Å, where S had 1 Zn at 2.35 Å, 2 Mg at 2.45 Å and 1 Cd at 2.55 Å (of which 1 Cd is now 4.21 Å away), and lies 1.0 Å off the site, and one S atom has moved 1.5 Å towards the defect's site.", "At a charge of +3, DD-RSH-CAM leaves a force of 2.2 eV/Å, net of any in the perfect cell, on an atom, so that state might gain up to some tenths of an eV by relaxing. With self-interaction taken out, the study in r²SCAN traps a hole 1.11 eV from the valence-band top, at a charge of 0. Methods can differ by half an eV or more on such a carrier, even on one structure.", "That near the valence-band top, and at so high a charge, (+3/+2) may not lie in the gap at all, given the error of the correction for the cell's size."]}, "run_times": {"this_property": ["Our DFT code, r²SCAN DFPT permittivity and Born charges with their ground state (8 atoms, 75 k-points, further k-points of its own for the field's response): 24 s on 4 vCPUs (AMD EPYC).", "Our DFT code, RPA@r²SCAN dielectric matrix at one q-point with its ground state (8 atoms, 4 k-points, 750 empty bands, 150 eV screening cutoff): 9 s on 16 vCPUs (AMD EPYC).", "Our DFT code, DD-RSH-CAM single point (8 atoms, 75 k-points): 41 s on 16 vCPUs (Intel Xeon Platinum 8259CL).", "Our DFT code, r²SCAN single point (8 atoms, 75 k-points): 8 s on 4 vCPUs (AMD EPYC).", "Our DFT code, HSE06 single point (8 atoms, 75 k-points): 28 s on 16 vCPUs (AMD EPYC).", "Our DFT code, r²SCAN single point with band energies (8 atoms, 5×5×5 k-mesh, bands at 4 k-points): 10 s on 4 vCPUs (AMD EPYC).", "Our DFT code, r²SCAN DFPT Γ-point phonons, permittivity and Born charges with their ground state (8 atoms, 75 k-points, further k-points of its own for the field's response): 15 s on 16 vCPUs (AMD EPYC).", "pydefect, finite-size charge corrections, 30 runs: 2 to 4 s each on 4 vCPUs, summing to 80 s.", "Its runs, timed or not, include those on the perfect crystal, and the semilocal search for the defect's structures."]}}